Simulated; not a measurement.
{"formula": "Cs2Mo3O9(SeO3)", "space_group": "P6_3", "property": "lattice thermal conductivity", "of": {"temperature_K": 600}, "method": {"name": "the phonons' Boltzmann equation with three-phonon, four-phonon and isotope scattering, and wave-like tunnelling between branches, on forces from r²SCAN", "program": "The DFT code, phono3py 4.13 and FourPhonon 1.3, with our own scripts for the force constants", "known_error": "In our test of r²SCAN near 300 K on 7 crystals with such strongly damped phonons, it was typically a factor of 1.4 from the measured value, and mostly too low."}, "notes": ["The crystal is taken as perfectly ordered, and any mixing of its elements on one kind of site, as in a solid solution, would usually lower the conductivity, and greatly if their masses differ widely.", "The conductivity is a mean over directions, for the perfect lattice as it is at 0 K, whether or not that survives to this temperature.", "The force constants were fitted to the forces in 48 randomly displaced supercells, with Born charges found by perturbation theory with r²SCAN.", "The strongest bonds set the cubic forces' share, which says little of a loosely held atom.", "The carriers' medians are weighted by the heat that each mode carries, and that of the free path needn't be the product of the other two. These medians follow whichever modes still carry the heat, so more scattering can raise them.", "The carriers' speed along a direction is only its part that way, and the figures that name no direction are of the mean.", "Branches are counted from the lowest at each wavevector.", "The phonons' mesh has 147 wavevectors, and a listed mode's share of the heat is that of all its equivalent wavevectors together. The modes nearest Γ also stand for the longer waves that the mesh misses, so their shares, and those of the lowest frequencies, depend on the mesh. The four-phonon rates are sampled at random, so the lifetime and share of a mode that is scattered mostly that way can be far off.", "Tunnelling between branches is in the conductivity, and is left out of the shares of the heat and of the medians.", "An element's sites are numbered in the order in which the structure lists them.", "Wavevectors q are in the reciprocal axes of the conventional cell.", "The remaining notes are on the crystal's structure and ground state.", "The gap in r²SCAN is typically 20 to 30% too narrow, by our tests."], "caution": "Some of these results are doubtful; see the notes after them.", "structure": {"cell": {"a": 7.328, "c": 12.542}, "sites": [["Cs", "2b", "1/3", "2/3", 0], ["Cs", "2b", "1/3", "2/3", 0.3682], ["Mo", "6c", 0.1353, 0.3389, 0.7019], ["Se", "2a", 0, 0, 0.4245], ["O", "6c", 0.089, 0.5471, 0.745], ["O", "6c", 0.1166, 0.8716, 0.8671], ["O", "6c", 0.1231, 0.2516, 0.1914], ["O", "6c", 0.2, 0.3991, 0.5705]], "relaxed_in": "r²SCAN", "starting_structure": "a calculated one from the Materials Project"}, "values": {"conductivity_W_per_m_K": 0.83, "conductivity_by_axis_W_per_m_K": {"a": 1.0, "b": 1.0, "c": 0.48}, "isotopically_pure_conductivity_W_per_m_K": 0.84, "conductivity_in_100_nm_grains_W_per_m_K": 0.81, "conductivity_by_axis_within_one_100_nm_grain_W_per_m_K": {"a": 0.98, "b": 0.98, "c": 0.46}, "frequency_below_which_heat_is_carried_in_100_nm_grains_cm-1": {"50%": 68, "90%": 685}, "percent_of_heat_by_the_lowest_three_branches_in_100_nm_grains": 32, "lattice_thermal_diffusivity_mm2_per_s": 0.35, "isochoric_heat_capacity_MJ_per_m3_K": 2.34, "heat_carriers": {"median_free_path_nm": 1.9, "median_speed_km_per_s": 1.7, "median_lifetime_ps": 1.7, "percent_of_heat_capacity_that_carries_half_the_heat": 2.4}, "heat_carriers_along_the_best_direction": {"median_speed_km_per_s": 1.4, "median_lifetime_ps": 0.98, "percent_of_heat_capacity_that_carries_half_the_heat": 1.4}, "heat_carriers_along_the_worst_direction": {"median_speed_km_per_s": 1.6, "median_lifetime_ps": 4.4, "percent_of_heat_capacity_that_carries_half_the_heat": 0.19}, "frequency_below_which_heat_is_carried_cm-1": {"50%": 62, "90%": 679}, "percent_of_heat_by_frequency_cm-1": {"0 to 100": 65, "100 to 200": 15, "200 to 300": 6, "300 to 400": 2, "400 to 500": 1, "500 to 600": 0, "600 to 700": 1, "700 to 800": 7, "over 800": 2}, "percent_of_heat_by_branch": {"1": 16, "2": 16, "3": 3, "4": 2, "5": 9, "6": 1, "7 to 108": 54}, "modes_that_carry_the_most_heat": [{"branch": 2, "at": "q = (1/7, 0, 0)", "equivalent_wavevectors": 6, "frequency_cm-1": 20, "speed_km_per_s": 2.5, "lifetime_ps": 9.5, "percent_of_heat": 7.1}, {"branch": 2, "at": "q = (1/7, 0, 1/3)", "equivalent_wavevectors": 12, "frequency_cm-1": 25, "speed_km_per_s": 1.8, "lifetime_ps": 6.2, "percent_of_heat": 5.3}, {"branch": 1, "at": "q = (1/7, 0, 1/3)", "equivalent_wavevectors": 12, "frequency_cm-1": 22, "speed_km_per_s": 1.8, "lifetime_ps": 5.4, "percent_of_heat": 4.3}, {"branch": 5, "at": "q = (0, 0, 1/3)", "equivalent_wavevectors": 2, "frequency_cm-1": 26, "speed_km_per_s": 2.8, "lifetime_ps": 7.3, "percent_of_heat": 3.5}, {"branch": 5, "at": "q = (1/7, 0, 0)", "equivalent_wavevectors": 6, "frequency_cm-1": 34, "speed_km_per_s": 2.8, "lifetime_ps": 3.7, "percent_of_heat": 3.5}, {"branch": 94, "at": "q = (1/7, 0, 1/3)", "equivalent_wavevectors": 12, "frequency_cm-1": 736, "speed_km_per_s": 9.5, "lifetime_ps": 0.2, "percent_of_heat": 2.4}, {"branch": 1, "at": "q = (1/7, 0, 0)", "equivalent_wavevectors": 6, "frequency_cm-1": 11, "speed_km_per_s": 1.7, "lifetime_ps": 5.8, "percent_of_heat": 2.0}, {"branch": 5, "at": "q = (1/7, 0, 1/3)", "equivalent_wavevectors": 12, "frequency_cm-1": 37, "speed_km_per_s": 1.8, "lifetime_ps": 2.2, "percent_of_heat": 1.8}], "heat_capacity_weighted_anharmonic_linewidth_percent_of_frequency": 5.8, "cubic_forces_at_classical_thermal_displacements_percent_of_harmonic": 21, "four_phonon_percent_of_heat_carrying_phonons_scattering": 21, "tunnelling_percent_of_conductivity": 54}, "ground_state": {"method": "r²SCAN", "program": "dft", "energy_above_hull_meV_per_atom": 0, "magnetic_order": "none"}, "notes_on_the_results": {"notes": ["The conductivity would be 14% higher without four-phonon scattering, and unchanged in the relaxation-time approximation.", "Our own correction for the longest sound waves, which phono3py's mesh samples poorly, gives 5% of the conductivity.", "The grains' walls are taken to scatter every phonon. The conductivity in grains includes 0.45 W/(m K) of tunnelling, which was calculated again with the walls' scattering added to the modes' widths. The values by axis within one grain include tunnelling.", "Tunnelling isn't calculated again for the mean values without four-phonon scattering and with one isotope of each element, but is held at 0.45 W/(m K).", "By the fitted force constants, the lowest optical mode at Γ is 26 cm⁻¹, moving the atoms mostly perpendicular to c, with 58% of its kinetic energy on Cs (48% on Cs1 and 10% on Cs2), 21% on Mo and 15% on O; and the lowest mode of the waves that double the cell, at A, is 19 cm⁻¹, moving the atoms mostly perpendicular to c, with 44% of its kinetic energy on Cs (29% on Cs1 and 15% on Cs2), 29% on Mo and 19% on O. Under 40 cm⁻¹ the fit can be off by tens of cm⁻¹, and can hide a weak instability. A mode can be low because its atoms are heavy, so these shares needn't show which atom is held most loosely.", "At 600 K its phonons are strongly damped. Heat then also shifts their frequencies, which is left out, and can change the value by a third or more.", "A separate calculation of its harmonic spectrum, by frozen waves, found no imaginary mode at its own wavevectors."]}, "run_times": {"this_property": ["Drawing of randomly displaced supercells: 4 s on 4 vCPUs (AMD EPYC).", "r²SCAN single point, 50 runs: from 9 s (144 atoms, 1 k-point) to 1.7 min (144 atoms, 2 k-points) on 16 vCPUs, summing to 24 min.", "r²SCAN single point, 2 runs (108 atoms, 1 k-point): 22 to 24 s each on 4 vCPUs (Intel Xeon).", "r²SCAN DFPT permittivity and Born charges with their ground state (36 atoms, 48 k-points, further k-points of its own for the field's response): 56 s on 16 vCPUs (Intel Xeon).", "phono3py and FourPhonon, phonon Boltzmann transport with three-phonon scattering and randomly sampled four-phonon processes, after a fit of force constants to given forces (36 atoms, 147 three-phonon q-points): 6.1 min on 16 vCPUs (Intel Xeon).", "Together these used 8.4 vCPU-hours."]}}